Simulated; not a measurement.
{"reaction": "[WO₄]²⁻ + H₄SiO₄ ⇌ [WO₃(H₂SiO₄)(H₂O)]²⁻", "what": "Exchange of hydroxide, oxide or water for H₄SiO₄, to give W(VI) with 1 × silicate, at a net charge of −2", "ligand": {"name": "silicate", "as_a_neutral_molecule": "H₄SiO₄", "SMILES_without_its_movable_protons,_and_with_its_donors_numbered": "[O-:1][Si]([O-:2])([O-:3])[O-:4]"}, "about": "An equilibrium in water at 25 °C and infinite dilution, of the sort that decides what wet etches, cleans and polishes dissolve and keep in solution. A complex here has one central atom, and is given in its lowest form found, with whatever number of bound waters that has. Ions and ligands are crossed to fill series, so many of these species would really precipitate, polymerise or react further, or form too slowly to be seen, and none of that is considered.", "series": ["Exchange of hydroxide, oxide or water for H₄SiO₄, to give M(VI) with 1 × silicate, at a net charge of −2", "Exchange of hydroxide, oxide or water for L, with a charge of 0, to give W(VI) with 1 × L, at a net charge of −2", "Exchange of hydroxide, oxide or water for H₄SiO₄, to give W(VI) with n × silicate, at a net charge of −2", "Exchange of hydroxide, oxide or water for H₄SiO₄, to give W(VI) with 1 × silicate, at a net charge of q"], "method": {"solvent": "There are two models of the water, both inside a continuum. The fuller one gives each solute 12 explicit outer waters, beyond any that are bound to its centre. The other has no outer waters. The continuum has no hydrogen bonds, and hydrates small or highly charged ions too weakly, so without outer waters a reaction that neutralises charge is often too favourable by many powers of ten.", "structures": "The learned potential OrbMol-v2, with a cheap continuum and corrections from DFT, searched the number of bound waters, the donors, the protons' places, the shape and the conformation. The lowest forms were then relaxed in B3LYP-D4 by PySCF, in C-PCM water with SMD's radii, with def2-SVP on H to F, def2-TZVP on heavier atoms (less the main groups' f functions), and diffuse functions on N, chalcogens and halogens. They were ranked by their free energy in ωB97M-V, the main method, less 8 kJ/mol for each bound water, which is our estimate of its gain from outer waters. The lowest was given outer waters, as were any close second and any likely form with one or two more bound waters, which may last only among outer ones. The lowest of those was then taken, by that method and the potential's vibrations, or by DFT's own where those were in doubt. It's used in every method. The model with no outer waters uses the form from which that cluster was begun, which needn't be its own lowest. Except under its clusters, a species is described below as it is with no outer waters.", "outer_waters": "The learned potential searched about 250 arrangements of the outer waters on that form, and B3LYP-D4 relaxed the whole of the likeliest cluster in which the solute keeps its protons and ligands. Its vibrations are from one-sided differences of DFT's forces, less the potential's estimate of their anharmonic error. A solute X has the chemical potential of X(H₂O)₁₂, less that of (H₂O)₁₂ at a twelfth of the liquid's concentration. One minimum so stands for the liquid's many arrangements. Bound waters may come off as it relaxes, which leaves more than 12 outer ones, and those further ones are subtracted at water's own chemical potential. The solute's conformation isn't searched again among the waters, so it may keep an inner hydrogen bond that they would really open. A free ligand, or an ion with only water's ligands, usually has the mean of two or three independent searches. Any CCSD(T) value with outer waters is ωB97M-V's, plus what CCSD(T) changes in the reaction without them, in which each proton is for this counted as H₃O⁺ less H₂O. There is none if a species has another form among the waters.", "free_energies": "All methods share the terms for nuclear motion: a rigid rotor with B3LYP-D4's unscaled harmonic vibrations, from differences of its forces, with Grimme's free-rotor entropy for modes under about 100 cm⁻¹. Small imaginary wavenumbers, which waters' nearly free turns often give, count as real. The terms include the spin's multiplicity and the symmetry number, which for a complex and its clusters is that of its donors on the nearest ideal polyhedron, halved if it's chiral and its ligand isn't. A linear complex has the whole molecule's, if that is larger. Other forms, conformers and orbital degeneracy aren't counted. Solutes are at 1 mol/L, and water is the pure liquid.", "stand_ins": "So it searched again, with a closed-shell element standing in for the centre, for the forms and outer waters of [WO₄]²⁻, and for the forms and outer waters of [WO₃(H₂SiO₄)]²⁻. DFT relaxed both results with the real element, and the second was taken if it was clearly lower or a new form.", "energies": "Final energies are single points by PySCF, in the def2-TZVPD basis with density fitting, in SMD's continuum of water at 25 °C, with SMD18's radii for Br and I and at least 2 Å for each metal. Elements past Kr have def2's scalar-relativistic core potentials, and there is no other relativity, no spin–orbit coupling and no counterpoise correction. The second continuum is C-PCM, with 1.2 times the van der Waals radii (1.32 Å for H, and at least 2.4 Å for metals) and no surface tensions. The values in a vacuum are on the same structures. There most ions with two or more negative charges don't bind their last electrons, which only the basis holds in. CCSD(T) is a composite estimate of its basis limit in a vacuum, with ωB97M-V's solvation energy added: Hartree–Fock in quadruple zeta, MP2's correlation extrapolated from triple and quadruple zeta (both by PySCF), and Psi4's DLPNO-CCSD(T) less its local MP2 in triple zeta, with its normal cut-offs, but for a tight one on pairs and looser ones on triples. The bases are jun-cc-pV(n+d)Z for H, B to F and Al to Cl, cc-pwCVnZ for the d block, and aug-cc-pwCVnZ less its highest diffuse shell for the heavier p block, with core potentials from Cu on. The d block's outer cores and the heavier p block's d shells are correlated, and other cores are frozen. On 14 small reactions of ours, the local approximation was 0.014 eV (0.6% of their mean size) from canonical CCSD(T) on average, and at most 0.04 eV (3%), and bound every complex a little too weakly. The local approximation can err more for a metal's oxo ions than for other species. On seven such reactions it was within 0.04 eV of canonical CCSD(T) for four, and off by 1.0, 2.2 and 2.3 powers of ten for the rest, the last being for HMnO₄'s pKa with no outer waters, which it puts at −2.0 against the canonical −4.3 (about 50% off).", "water": "With outer waters, a water molecule's chemical potential is the step from (H₂O)₁₂ to (H₂O)₁₃, by the means of about 16 searches of each. Without them, it's that of one molecule in the continuum, at 55.34 mol/L.", "properties": "Charges, spins and Wiberg's bond orders are of ωB97M-V's orbitals in SMD, in intrinsic atomic orbitals that are built on the free atoms' Hartree–Fock orbitals. The frontier levels are that calculation's too, where the lowest empty one is often a diffuse state, and the dipole is about the centre of mass.", "tests": "Of 464 species that were searched again with twice the starts, 13 came out over 14 kJ/mol lower with outer waters, which is 2.5 powers of ten in a constant, and 13 as much higher. The largest fall was 25 kJ/mol. Of 925 searches of outer waters on ions that had several, 1 ended over 25 kJ/mol above their middle one, or the lower of two. Such a stray is left out, but wouldn't be noticed in a complex with a ligand, which nearly always has only one. In 189 reactions with no outer waters, ωB97M-V/def2-QZVPPD was 2.9 kJ/mol from the main method on average (4.2% of their free energies' mean size). In 189 reactions with no outer waters, ωB97M-V by Psi4 was 0.9 kJ/mol from the main method on average (1.3% of their free energies' mean size).", "runs": "The runs below include those on rival forms, whose warnings needn't apply to the forms that are used."}, "results": [{"model": "with 12 outer waters", "equation": "[WO₄]²⁻ + H₄SiO₄ ⇌ [WO₃(H₂SiO₄)(H₂O)]²⁻", "known_error": "We found too few measured constants of this sort to check it. As a rough guide, this is the check of our binding constants. Against 553 binding constants that were measured, or follow from measured constants, ωB97M-V's values with 12 outer waters were 2.5 powers of ten off on average (50% of their mean size), with a mean error of +1.8.", "scatter": "Independent searches of one solute's outer waters scatter by about 6 kJ/mol, which here is a standard deviation of about 1.3 in the value.", "log₁₀ K of exchange": {"ωB97M-V": -7.2, "PBE0-D3(BJ)": -10.3, "r²SCAN-D4": -9.0}, "agreement": "The 3 methods agree in sign, and span 3.1, or 43% of ωB97M-V's value. They share the structures and the model of the water, whose errors aren't in that spread."}, {"model": "with no outer waters", "equation": "[WO₄]²⁻ + H₄SiO₄ ⇌ [WO₃(H₂SiO₄)]²⁻ + H₂O", "known_error": "We found too few measured constants of this sort to check it. As a rough guide, this is the check of our binding constants. Against 553 binding constants that were measured, or follow from measured constants, ωB97M-V's values with no outer waters were 9.3 powers of ten off on average (185% of their mean size), with a mean error of +9.3.", "log₁₀ K of exchange": {"ωB97M-V": -3.6, "PBE0-D3(BJ)": -4.1, "r²SCAN-D4": -3.5, "LC-ωPBE-D3(BJ)": -3.4, "CCSD(T)": -3.4}, "agreement": "The 5 methods agree in sign, and span 0.7, or 19% of ωB97M-V's value. They share the structures and the model of the water, whose errors aren't in that spread.", "in_another_continuum": {"ωB97M-V in C-PCM": -2.7}}], "free_energy's_parts_kJ_per_mol": {"ωB97M-V energy in a vacuum": -34.8, "ωB97M-V SMD solvation": 39.5, "B3LYP-D4 nuclear motion, with spin and symmetry": 15.9, "total with no outer waters": 20.6, "ωB97M-V change to the model with outer waters": 20.5, "total with 12 outer waters": 41.0}, "species": [{"species": "[WO₄]²⁻", "spin": "singlet", "coordination_number": 4, "shape": "tetrahedral", "bonds_to_the_centre": [{"donor": "O", "B3LYP-D4_lengths_Å": [1.795, 1.795, 1.795, 1.795], "ωB97M-V_bond_orders": [1.31, 1.31, 1.31, 1.31]}], "ωB97M-V_charges_e": {"W": 1.99, "O, on average": -1.0}, "ωB97M-V_levels_eV": {"highest filled": -9.658, "lowest empty": 1.085}, "ωB97M-V_dipole_D": 0.0, "ωB97M-V_SMD_solvation_energy_kJ_per_mol": -933.3, "CCSD_T1_diagnostic": 0.0237, "B3LYP-D4_zero_point_energy_kJ_per_mol": 28.0, "B3LYP-D4_symmetric_stretch_of_the_bonds_to_the_centre_cm⁻¹": 911, "symmetry_number": 12, "searched": {"relaxations by the learned potential": 528, "constitutions ranked by DFT": 23, "forms that DFT began to relax": 11}, "its_clusters_with_outer_waters": [{"hydrogen_bonds_given_to_the_outer_waters": 0, "hydrogen_bonds_taken_from_them": 8, "ωB97M-V_charge_on_them_e": -0.57, "B3LYP-D4_bonds_to_the_centre_Å": {"O": [1.791, 1.792, 1.795, 1.796]}, "ωB97M-V_chemical_potential_less_that_with_no_outer_waters_kJ_per_mol": -34.4}, {"hydrogen_bonds_given_to_the_outer_waters": 0, "hydrogen_bonds_taken_from_them": 8, "ωB97M-V_charge_on_them_e": -0.56, "B3LYP-D4_bonds_to_the_centre_Å": {"O": [1.782, 1.79, 1.794, 1.812]}, "ωB97M-V_chemical_potential_less_that_with_no_outer_waters_kJ_per_mol": -26.1}, {"hydrogen_bonds_given_to_the_outer_waters": 0, "hydrogen_bonds_taken_from_them": 9, "ωB97M-V_charge_on_them_e": -0.61, "B3LYP-D4_bonds_to_the_centre_Å": {"O": [1.78, 1.789, 1.802, 1.805]}, "ωB97M-V_chemical_potential_less_that_with_no_outer_waters_kJ_per_mol": -30.8}]}, {"species": "H₄SiO₄", "spin": "singlet", "the_ligands'_movable_protons_are_on": {"O": 4}, "most_positive_proton": {"on": "O", "ωB97M-V_charge_e": 0.428, "B3LYP-D4_bond_length_Å": 0.969}, "ωB97M-V_most_negative_donor's_charge_e": -0.92, "ωB97M-V_levels_eV": {"highest filled": -11.719, "lowest empty": 0.585}, "ωB97M-V_dipole_D": 0.04, "ωB97M-V_SMD_solvation_energy_kJ_per_mol": -61.8, "CCSD_T1_diagnostic": 0.011, "B3LYP-D4_zero_point_energy_kJ_per_mol": 146.7, "symmetry_number": 2, "searched": {"relaxations by the learned potential": 176, "constitutions ranked by DFT": 1, "forms that DFT began to relax": 5}, "its_clusters_with_outer_waters": [{"hydrogen_bonds_given_to_the_outer_waters": 4, "hydrogen_bonds_taken_from_them": 5, "ωB97M-V_charge_on_them_e": 0.13, "ωB97M-V_chemical_potential_less_that_with_no_outer_waters_kJ_per_mol": 3.9}, {"hydrogen_bonds_given_to_the_outer_waters": 4, "hydrogen_bonds_taken_from_them": 5, "ωB97M-V_charge_on_them_e": 0.13, "ωB97M-V_chemical_potential_less_that_with_no_outer_waters_kJ_per_mol": 3.7}, {"hydrogen_bonds_given_to_the_outer_waters": 4, "hydrogen_bonds_taken_from_them": 5, "ωB97M-V_charge_on_them_e": 0.12, "ωB97M-V_chemical_potential_less_that_with_no_outer_waters_kJ_per_mol": 6.5}]}, {"species": "[WO₃(H₂SiO₄)]²⁻", "spin": "singlet", "coordination_number": 5, "shape": "distorted trigonal bipyramidal", "opposite_each_other": ["O and O of H₂SiO₄"], "bonds_to_the_centre": [{"donor": "O of H₂SiO₄", "B3LYP-D4_lengths_Å": [2.048, 2.229], "ωB97M-V_bond_orders": [0.55, 0.34]}, {"donor": "O", "B3LYP-D4_lengths_Å": [1.772, 1.773, 1.779], "ωB97M-V_bond_orders": [1.44, 1.43, 1.43]}], "ωB97M-V_charges_e": {"W": 2.01, "H₂SiO₄": -1.33, "O, on average": -0.9}, "the_ligands'_movable_protons_are_on": {"O": 2}, "most_positive_proton": {"on": "O", "ωB97M-V_charge_e": 0.419, "B3LYP-D4_bond_length_Å": 0.968}, "ωB97M-V_levels_eV": {"highest filled": -9.712, "lowest empty": 0.747}, "ωB97M-V_dipole_D": 9.3, "ωB97M-V_SMD_solvation_energy_kJ_per_mol": -924.8, "CCSD_T1_diagnostic": 0.0209, "B3LYP-D4_zero_point_energy_kJ_per_mol": 118.1, "symmetry_number": 1, "searched": {"relaxations by the learned potential": 1320, "constitutions ranked by DFT": 121, "forms that DFT began to relax": 31}, "other_forms": [{"form": "[WO₂(H₃SiO₄)(OH)₃]²⁻", "spin": "singlet", "shape": "octahedral", "donors": {"O of H₃SiO₄": 1, "O": 2, "OH": 3}, "the_ligands'_movable_protons_are_on": {"O": 3}, "free_energy_above_it_with_no_outer_waters_kJ_per_mol": {"ωB97M-V": 5.1, "PBE0-D3(BJ)": 13.8, "r²SCAN-D4": 2.5, "LC-ωPBE-D3(BJ)": 8.8}}, {"form": "[WO₃(H₃SiO₄)(OH)]²⁻", "spin": "singlet", "shape": "trigonal bipyramidal", "donors": {"O of H₃SiO₄": 1, "O": 3, "OH": 1}, "the_ligands'_movable_protons_are_on": {"O": 3}, "free_energy_above_it_with_no_outer_waters_kJ_per_mol": {"ωB97M-V": 3.5, "PBE0-D3(BJ)": 5.8, "r²SCAN-D4": 1.2, "LC-ωPBE-D3(BJ)": 6.3}}], "B3LYP-D4_harmonic_wavenumbers_cm⁻¹": "52 76 124 194 209 216 228 246 271 301 327 333 375 416 464 573 774 793 800 812 845 862 896 924 1010 3806 3814", "B3LYP-D4_atoms_Å": "W 0.000 0.000 0.000; O 1.052 1.256 1.513; Si -0.139 1.159 2.584; O -1.142 0.220 1.686; O 0.160 0.367 4.002; O -0.734 2.656 2.950; O -1.287 -1.018 -0.687; O 1.423 -1.055 -0.075; O 0.158 1.308 -1.186; H 0.542 0.868 4.737; H -1.323 2.736 3.715", "forms_compared_with_outer_waters": {"about": "Each is from its own search, and as DFT left it. Their free energies are by ωB97M-V and the learned potential's vibrations, and are unsure by about 10 kJ/mol. ", "forms": [{"form": "[WO₃(H₂SiO₄)(H₂O)]²⁻", "spin": "singlet", "shape": "octahedral", "donors": {"O of H₂SiO₄": 2, "O": 3, "H₂O": 1}, "the_ligands'_movable_protons_are_on": {"O": 2}, "free_energy_kJ_per_mol": 0}, {"form": "[WO₂(H₃SiO₄)(OH)₃]²⁻", "spin": "singlet", "shape": "octahedral", "donors": {"O of H₃SiO₄": 1, "O": 2, "OH": 3}, "the_ligands'_movable_protons_are_on": {"O": 3}, "free_energy_kJ_per_mol": 15}]}, "its_clusters_with_outer_waters": [{"its_form_in_this_cluster": {"form": "[WO₃(H₂SiO₄)(H₂O)]²⁻", "spin": "singlet", "shape": "octahedral", "donors": {"O of H₂SiO₄": 2, "O": 3, "H₂O": 1}, "the_ligands'_movable_protons_are_on": {"O": 2}}, "hydrogen_bonds_given_to_the_outer_waters": 2, "hydrogen_bonds_taken_from_them": 10, "ωB97M-V_charge_on_them_e": -0.53, "B3LYP-D4_bonds_to_the_centre_Å": {"O of H₂SiO₄": [2.144, 2.211], "O": [1.774, 1.775, 1.778], "H₂O": [2.439]}, "ωB97M-V_chemical_potential_less_that_with_no_outer_waters_kJ_per_mol": -14.3}], "the_first_cluster's_B3LYP-D4_atoms_Å": "W 0.000 0.000 0.000; O 0.325 1.314 1.748; Si -1.163 1.138 2.368; O -1.714 0.053 1.286; O -1.239 0.455 3.871; O -1.923 2.590 2.407; O -0.600 -1.467 -0.796; O 1.755 -0.009 -0.282; O -0.556 1.304 -1.069; H -1.180 1.019 4.656; H -2.783 2.657 2.847; O 0.967 -2.733 -2.708; H 1.836 -2.588 -2.276; H 0.342 -2.310 -2.075; O 1.650 3.621 1.442; H 2.587 3.404 1.560; H 1.171 2.761 1.583; O 2.073 -3.814 0.827; H 1.552 -3.053 1.177; H 2.632 -4.092 1.568; O 0.686 -1.578 1.729; H 1.384 -1.127 2.265; H 0.039 -1.913 2.398; O 3.239 -2.151 -1.102; H 2.771 -1.332 -0.808; H 2.965 -2.814 -0.430; O -2.902 2.807 -1.066; H -2.054 2.310 -1.091; H -3.500 2.197 -0.587; O -4.189 0.667 0.249; H -4.701 0.523 1.071; H -3.276 0.414 0.524; O 2.387 0.137 3.022; H 2.261 0.181 3.982; H 1.684 0.723 2.642; O -0.980 -2.281 3.811; H -1.070 -1.335 4.068; H -0.532 -2.720 4.549; O -3.215 -2.046 2.104; H -2.646 -2.408 2.809; H -2.651 -1.324 1.729; O 0.938 3.634 -1.283; H 0.401 2.810 -1.266; H 1.247 3.716 -0.354; O -5.142 -0.206 2.820; H -4.467 -0.915 2.676; H -4.738 0.387 3.472"}], "run_times": ["a search by a learned potential (OrbMol-v2, with a cheap continuum), with single points by B3LYP-D4 in C-PCM water in PySCF, 3 runs (3 to 14 atoms): 18 to 66 s each on 8 vCPUs (AMD EPYC).", "relaxation of the likeliest forms by B3LYP-D4 in C-PCM water, in PySCF, 6 runs (3 to 9 atoms): 17 to 154 s each on 4 vCPUs (AMD EPYC).", "a search by a learned potential (OrbMol-v2, with a cheap continuum), with single points and forces by B3LYP-D4 in C-PCM water in PySCF (14 atoms): 142 s on 8 vCPUs (AMD EPYC).", "a search by a learned potential (OrbMol-v2, with a cheap continuum and a closed-shell stand-in for the centre), with single points by B3LYP-D4 in C-PCM water in PySCF (14 atoms): 41 s on 8 vCPUs (AMD EPYC).", "a search by a learned potential (OrbMol-v2, with a cheap continuum and a closed-shell stand-in for the centre), with single points and forces by B3LYP-D4 in C-PCM water in PySCF (14 atoms): 165 s on 8 vCPUs (AMD EPYC).", "vibrations by B3LYP-D4 in C-PCM water, in PySCF, 3 runs (3 to 9 atoms): 5 to 172 s each on 4 vCPUs (AMD EPYC).", "def2-TZVPD single points in PySCF, in four functionals in SMD water, and in ωB97M-V also in C-PCM and a vacuum, 18 runs (3 to 17 atoms): 11 to 891 s each on 4 vCPUs (AMD EPYC, Intel Xeon).", "a search for forms with more bound waters by a learned potential (OrbMol-v2, with a cheap continuum), with single points by B3LYP-D4 in C-PCM water in PySCF, 2 runs (11 to 20 atoms): 37 to 51 s each on 8 vCPUs (AMD EPYC).", "a search of outer waters by a learned potential (OrbMol-v2, with a cheap continuum), 8 runs (41 to 53 atoms): 595 to 954 s each on 32 vCPUs (AMD EPYC, Intel Xeon).", "relaxation with outer waters by B3LYP-D4 in C-PCM water, in PySCF, 13 runs (41 to 53 atoms): 342 to 1,714 s each on 16 vCPUs (AMD EPYC, Intel Xeon).", "a search of outer waters by a learned potential (OrbMol-v2, with a cheap continuum), with a closed-shell stand-in for the centre, 5 runs (41 to 53 atoms): 392 to 1,445 s each on 32 vCPUs (AMD EPYC, Intel Xeon).", "vibrations with outer waters by B3LYP-D4 in C-PCM water, in PySCF, 8 runs (41 to 47 atoms): 1,294 to 1,768 s each on 32 vCPUs (AMD EPYC).", "def2-TZVPD single points in PySCF, in three functionals in SMD water, 7 runs (41 to 47 atoms): 561 to 1,304 s each on 16 vCPUs (AMD EPYC, Intel Xeon).", "a search by a learned potential (OrbMol-v2, with a cheap continuum), with single points by B3LYP-D4 in C-PCM water in PySCF (20 atoms): 287 s on 16 vCPUs (Intel Xeon).", "relaxation of the likeliest forms by B3LYP-D4 in C-PCM water, in PySCF, 6 runs (14 to 17 atoms): 148 to 509 s each on 8 vCPUs (AMD EPYC, Intel Xeon).", "a search by a learned potential (OrbMol-v2, with a cheap continuum), with single points and forces by B3LYP-D4 in C-PCM water in PySCF, 2 runs (20 atoms): 231 to 590 s each on 16 vCPUs (AMD EPYC).", "a search by a learned potential (OrbMol-v2, with a cheap continuum and a closed-shell stand-in for the centre), with single points by B3LYP-D4 in C-PCM water in PySCF (20 atoms): 233 s on 16 vCPUs (AMD EPYC).", "a search by a learned potential (OrbMol-v2, with a cheap continuum and a closed-shell stand-in for the centre), with single points and forces by B3LYP-D4 in C-PCM water in PySCF, 2 runs (20 atoms): 285 to 561 s each on 16 vCPUs (AMD EPYC).", "vibrations by B3LYP-D4 in C-PCM water, in PySCF, 3 runs (11 to 17 atoms): 144 to 562 s each on 16 vCPUs (AMD EPYC).", "def2-TZVPD single points in PySCF, in three functionals in SMD water (53 atoms): 975 s on 32 vCPUs (AMD EPYC)."]}